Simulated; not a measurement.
{"formula": "CsRbNpCl6", "space_group": "P-31c", "property": "magnetic ground state among collinear orders", "method": {"name": "r²SCAN+rVV10", "program": "dft", "known_error": "On compounds of Ce, Yb and the actinides in our tests, it told rightly whether a magnet has a net moment or is an antiferromagnet in 29 of 41, and gave moments to 30 of 43 that have no magnetic order."}, "notes": ["The moments are spins alone, and a site's is that within a sphere whose radius is about 0.4 of its atom's shortest bond.", "The values with spin–orbit coupling rest on a further run, with no atom moved and the spins started along c. All the others leave it out. A small change in an actinide's spin doesn't show that the coupling matters little.", "A partly filled 5f shell has several states in r²SCAN, and a calculation can end in one that is up to 0.1 eV per atom above the lowest, with another gap and another ranking of the magnetic orders.", "The moments on neptunium are the spins alone, without the orbital moment, which opposes the spin and is usually as large or larger. The real moments on neptunium, and their order, may be quite different, or they may vanish.", "r²SCAN puts the filled 5f levels of neptunium too high and the empty ones too low, so the real gap may be much wider than r²SCAN's, as it was by 1.5 to 2 eV in our tests of three dioxides.", "With spin–orbit coupling a gap in r²SCAN+rVV10 is usually too narrow, so it needn't be nearer the real one than the gap without."], "caution": "Some of these results are doubtful; see the notes after them.", "values": {"magnetic_order": "ferromagnetic", "kind_of_order_is_decided_in_this_method": false, "net_moment_μB_per_formula_unit": 3.0, "magnetisation_T": 0.11, "site_moments_μB": {"Np": 2.86}, "with_spin_orbit": {"sizes_of_spin_moments_μB": {"Np": 2.71}, "net_spin_moment_μB_per_formula_unit": 2.87}, "without_it_on_the_same_k_points": {"sizes_of_spin_moments_μB": {"Np": 2.86}, "net_spin_moment_μB_per_formula_unit": 3.0}, "list_of_orders": [{"order": "parallel spins", "energy_meV_per_magnetic_atom": 0}, {"order": "spins opposed in 1/3 of the Np–Np pairs at 7.16 Å", "energy_meV_per_magnetic_atom": 0.0}, {"order": "spins opposed in 2/3 of the Np–Np pairs at 7.16 Å", "energy_meV_per_magnetic_atom": 0.1}, {"order": "spins opposed in half of the Np–Np pairs at 7.16 Å", "energy_meV_per_magnetic_atom": 0.1}, {"order": "spins opposed in all of the Np–Np pairs at 7.16 Å", "energy_meV_per_magnetic_atom": 0.1}]}, "structure": {"cell": {"a": 8.305, "c": 10.626}, "sites": [["Cs", "2c", "1/3", "2/3", 0.25], ["Rb", "2b", 0, 0, 0], ["Np", "2d", "2/3", "1/3", 0.25], ["Cl", "12i", 0.0808, 0.4008, 0.6116]], "relaxed_in": "r²SCAN+rVV10", "starting_structure": "a calculated one from the Alexandria database"}, "ground_state": {"method": "r²SCAN+rVV10", "program": "dft", "energy_above_hull_meV_per_atom": 63}, "notes_on_the_results": {"notes": ["By their coarse meshes of k-points, the list's energies can be several meV off.", "The magnetic order is undecided, since the lowest states are too close to rank with confidence. One of them has opposed spins and no net moment, and the values are for another. The spins lie 7.2 Å or more apart and hardly couple, so they would be paramagnetic at all but the lowest temperatures.", "This is the lowest state found from nine collinear starts. The list's distances and energies, per Np, are from rougher runs with fewer k-points, on the structure relaxed from parallel spins. The gap depends on the order: in r²SCAN+rVV10 and on the same k-points, another state, with opposed spins and no net moment, has a gap that is 0.07 eV wider. The list leaves out the state without moments, which lies at +2526."]}}